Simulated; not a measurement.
{"formula": "Sc2MgAu2", "space_group": "P4/mbm", "property": "Mössbauer parameters", "of": {"nucleus": "197Au"}, "method": {"name": "r²SCAN", "program": "dft", "known_error": "Those of linear gold(I) were 11 to 38% too small, and those of square-planar gold(III) up to 1.9 mm/s off, most of all where the measured one is near zero."}, "notes": ["Spin–orbit coupling is left out, which can move the gradients at and beside Au. In our tests it moved some heavy elements' by next to nothing, and Bi's in Bi₂Se₃ by over half.", "The line was fitted to shifts from −1.47 to +2.45 mm/s, so one outside that range may be further off."], "values": {"sites": {"Au": {"isomer_shift_mm_per_s": null, "quadrupole_splitting_mm_per_s": 2.51, "Vzz_1e21_V_per_m2": 22.4, "asymmetry": 0.58, "Vzz_axis": "along c"}}}, "structure": {"cell": {"a": 7.676, "c": 3.457}, "sites": [["Sc", "4g", 0.1608, 0.6608, 0], ["Mg", "2b", 0, 0, 0.5], ["Au", "4h", 0.3632, 0.8632, 0.5]], "relaxed_in": "r²SCAN", "starting_structure": "a calculated one from the Open Quantum Materials Database"}, "ground_state": {"method": "r²SCAN", "program": "dft", "energy_above_hull_meV_per_atom": 0, "magnetic_order": "none"}, "notes_on_the_results": {"notes": ["The parameters are for atoms at rest. Velocities are for the γ ray of 77.3 keV. The splitting has the sign of eQVzz, for the ground level's tabulated quadrupole moment Q of +547 mb (Stone, IAEA, INDC(NDS)-0833, 2021).", "At Au the isomer shift comes out as +6.61 mm/s.", "By Löwdin's projections in the DFT code, Au's d orbitals hold 9.61 electrons, and dxy + dx²−y² − (dxz + dyz)/2 − dz² is −0.01, with z along the axis of Vzz. These counts move charge from anions to cations, so they compare only between sites with like neighbours, and to about 0.03 electron. A positive imbalance makes Vzz more positive, but uneven p orbitals, which aren't counted, often outweigh it.", "The isomer shift is against a source in Pt, from the density at the nucleus by a straight line that is fitted to the measured shifts of 12 sites. It misses those by nearly a fifth of their range, so the shift isn't given as a value."]}, "run_times": {"this_property": ["r²SCAN single point with electric field gradients (10 atoms, 1,944 k-points): 1.7 min on 4 vCPUs (Intel Xeon).", "r²SCAN single point with electric field gradients on a coarser k-mesh as a check (10 atoms, 882 k-points): 24 s on 4 vCPUs (Intel Xeon).", "r²SCAN single point (10 atoms, 448 k-points): 30 s on 4 vCPUs (AMD EPYC).", "Together these used 10 vCPU-minutes."]}}